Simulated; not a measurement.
{"title": "Cr dissolved in orthorhombic MoN", "series": ["Cr in conducting nitrides, between the sites", "Cr in conducting nitrides, on a metal's site", "Guests in orthorhombic MoN, between the sites", "Guests in orthorhombic MoN, on the Mo site"], "method": "Plane-wave PAW DFT in our DFT code, in a neutral periodic cell of the ideal crystal, of fixed size, at 0 K, with no zero-point energy or spin–orbit coupling. The learned potential PET-OMat-S 1.0 proposed starting structures, and gives none of the values. r²SCAN relaxed them with quicker settings: a 2×2×2 k-mesh, a smearing of 0.2 eV, coarser grids, larger cores for a host's late metals, and plane waves that fade out around 390 eV. r²SCAN's energies are single points at those structures, on a 7×7×6 mesh (interpolated from a coarser one) with that cutoff at 510 eV and a search for lower electronic and magnetic states, and are extrapolated from a smearing of 0.1 eV to none. PBEsol, RPBE and optB86b-vdW gave single points on the coarse mesh, with spin only where r²SCAN has moments and with those structures stretched to each one's own lattice, and take r²SCAN's correction for the mesh.", "definitions": "A solution energy is that of putting one guest atom in the crystal, and is positive where that costs energy. The guest comes from body-centred cubic Cr, begun antiferromagnetic, whose atoms' moments, in μB, are 2.5 in r²SCAN, 0.0 in PBEsol, 1.4 in RPBE and 0.8 in optB86b-vdW. A removed host atom goes to a reservoir at either of two limits. Each is where the host meets that pure element (body-centred cubic Mo; N₂ gas) or, if that comes first, where the other element's vacancies cost nothing. Each method has its own limits, which are named as in r²SCAN. These are outer bounds, which ignore antisites, the host's other compounds and any that the guest would form. A relaxation volume is by how much the defect would swell the crystal at a fixed shape (which the bulk modulus also assumes), from the cell's pressure. The strain energy is roughly what that swelling would take off the solution energy, and hasn't been taken off. A route's highest saddle includes the making of any vacancy, and so is its activation energy in equilibrium, along its easiest direction. Routes and sites that aren't listed aren't compared, and may be lower.", "known_errors": "These solution energies haven't been checked against measurements. Interstitials' barriers in compounds haven't been checked against measurements. In compounds, activation energies were on average 51% off the measured ones, and 9 of 10 were too high. That misses our mark for the values. In tests, a final mesh 1.6 times as dense moved 9 solution energies by 0.03 eV on average (0.9% of their size, and 0.06 eV at most). Cells of twice the size moved 15 solution energies by 0.05 eV on average (1.4% of their size, and 0.19 eV at most). VASP in our DFT code's place moved 9 solution energies by 0.01 eV on average (0.3% of their size, and 0.03 eV at most).", "doubts": ["Some of these results are doubtful; see the notes after them."], "host": {"name": "orthorhombic MoN", "structure": "MnP type, a distortion of the NiAs stacking, as a model of the hexagonal δ phase, which is unstable at 0 K in r²SCAN", "space_group": "Pnma (62)", "r²SCAN lattice constants, Å": [5.619, 2.854, 5.016], "r²SCAN bulk modulus, GPa": 355, "supercell": "96 sites, at least 10.24 Å from their images", "formation energy, eV per atom": {"r²SCAN": -0.51, "PBEsol": -0.61, "RPBE": -0.22, "optB86b-vdW": -0.59}, "r²SCAN mean Bader charges, e": {"Mo": 1.48, "N": -1.48}, "r²SCAN chemical potentials, in eV from the pure elements'": {"Mo-rich": {"Mo": 0.0, "N": -1.03}, "N-rich": {"Mo": -1.03, "N": 0.0}}}, "sites": {"on the Mo site": {"solution energy, eV": {"against pure Mo": {"r²SCAN": 0.01, "PBEsol": 0.15, "RPBE": 0.08, "optB86b-vdW": 0.13}, "Mo-rich": {"r²SCAN": 0.01, "PBEsol": 0.15, "RPBE": 0.08, "optB86b-vdW": 0.13}, "N-rich": {"r²SCAN": -1.01, "PBEsol": -0.92, "RPBE": -0.36, "optB86b-vdW": -0.94}}, "agreement": "r²SCAN, PBEsol, RPBE and optB86b-vdW put its value against pure Mo from 0.01 to 0.15 eV.", "in r²SCAN": {"guest's nearest atoms' distances, Å": {"N": [2.09, 2.09, 2.11, 2.13, 2.13, 2.2]}, "guest's Bader charge, e": 1.45, "guest's Bader volume, Å³": 8.0, "guest's moment, μB": 2.08, "relaxation volume, Å³": -2.6, "guest's moment in the other methods, μB": {"PBEsol": 0.69, "RPBE": 1.48, "optB86b-vdW": 0.99}, "those distances in the perfect crystal, Å": {"N": [2.15, 2.18, 2.18, 2.18, 2.18, 2.22], "Mo": [2.65, 2.65]}, "guest's distance from the site, Å": 0.03, "largest move of a host atom, Å": 0.09, "strain energy of the fixed cell, eV": 0.01, "atoms around the guest (x y z from it, Å)": "N 1.41 -0.01 1.54; N 1.25 -1.39 -0.95; N 1.28 1.41 -0.92; N -1.42 1.41 0.73; N -1.44 -1.40 0.70; N -1.31 0.02 -1.76; Mo 0.00 -1.50 2.27; Mo 0.02 1.51 2.28; Mo 2.77 -0.05 -0.23; Mo -2.80 0.05 -0.26; Mo -0.01 -2.91 0.02; Mo -0.01 2.92 0.02; Mo 0.01 -1.36 -2.74; Mo 0.01 1.39 -2.77; N -1.27 0.02 3.24"}}, "added, as an interstitial": {"solution energy, eV": {"r²SCAN": 4.82, "PBEsol": 4.03, "RPBE": 4.11, "optB86b-vdW": 4.07}, "agreement": "r²SCAN, PBEsol, RPBE and optB86b-vdW put it from 4.03 to 4.82 eV, a spread of 16% of r²SCAN's value.", "in r²SCAN": {"form": "The guest lies off the sites, 1.65 Å from the nearest.", "guest's nearest atoms' distances, Å": {"N": [1.81, 1.82, 1.83], "Mo": [2.35]}, "guest's Bader charge, e": 0.84, "guest's Bader volume, Å³": 7.3, "guest's moment, μB": 0.0, "relaxation volume, Å³": 13.6, "atoms around the guest (x y z from it, Å)": "N 0.08 1.57 -0.91; N 0.07 -1.57 -0.92; N -0.14 0.00 1.83; Mo -1.52 0.00 -1.79; Mo -1.52 -1.61 0.86; Mo -1.54 1.60 0.86; Mo 1.49 -1.60 0.99; Mo 1.50 1.60 0.98; Mo 1.49 -0.01 -1.93; N 2.71 0.00 -0.02; N -2.94 0.00 -0.04; N -0.10 2.84 1.72; N -0.10 -2.88 1.72; N -0.05 -0.01 -3.40", "strain energy of the fixed cell, eV": 0.21}}}, "compared": {"Mo-rich": {"lowest of these sites": {"r²SCAN": "Mo site", "PBEsol": "Mo site", "RPBE": "Mo site", "optB86b-vdW": "Mo site"}, "each route's highest saddle over the guest on its lowest site, eV": {"as an interstitial": {"r²SCAN": 8.22, "PBEsol": 7.98, "RPBE": 7.55, "optB86b-vdW": 7.74}, "by Mo vacancies": {"r²SCAN": 3.36, "PBEsol": 3.66, "RPBE": 2.76, "optB86b-vdW": 3.54}}, "lowest of these routes": {"r²SCAN": "by Mo vacancies", "PBEsol": "by Mo vacancies", "RPBE": "by Mo vacancies", "optB86b-vdW": "by Mo vacancies"}}, "N-rich": {"lowest of these sites": {"r²SCAN": "Mo site", "PBEsol": "Mo site", "RPBE": "Mo site", "optB86b-vdW": "Mo site"}, "each route's highest saddle over the guest on its lowest site, or in a pair with a vacancy where that lies lower, eV": {"as an interstitial": {"r²SCAN": 9.44, "PBEsol": 9.05, "RPBE": 8.01, "optB86b-vdW": 8.81}, "by Mo vacancies": {"r²SCAN": 2.54, "PBEsol": 2.59, "RPBE": 2.34, "optB86b-vdW": 2.46}}, "such a pair's depth under the lowest site, with its vacancy paid for and with no clusters, eV": {"on Mo sites": {"r²SCAN": 0.2, "PBEsol": -0.05, "RPBE": 0.02, "optB86b-vdW": 0.0}}, "lowest of these routes": {"r²SCAN": "by Mo vacancies", "PBEsol": "by Mo vacancies", "RPBE": "by Mo vacancies", "optB86b-vdW": "by Mo vacancies"}}}, "notes_on_the_results": {"doubts": ["With the quicker settings the perfect supercell distorts by itself, and gains 0.07 eV. Its defects may distort it differently, so their energies are uncertain by about that much.", "The route as an interstitial has doubts, which its own record lists.", "The route by Mo vacancies has doubts, which its own record lists."]}, "run_times": ["r²SCAN relaxation of the perfect supercell, in our DFT code (96 atoms): 48 s on 16 vCPUs (AMD EPYC).", "r²SCAN single points at the full cutoff, on the fine mesh with a search for lower electronic states, and on the coarse mesh, in our DFT code (96 atoms): 607 s on 16 vCPUs (AMD EPYC).", "single points in PBEsol, RPBE, optB86b-vdW, in our DFT code (96 atoms): 63 s on 8 vCPUs (AMD EPYC).", "relaxations of a reference crystal or molecule in each functional, in our DFT code, 8 runs (1 to 8 atoms): 6 to 66 s each on 8 vCPUs (AMD EPYC).", "a search for single sites' forms with the learned potential PET-OMat-S 1.0, which only proposes structures (96 atoms): 60 s on 4 vCPUs (AMD EPYC).", "r²SCAN relaxations of one site, in our DFT code (96 atoms): 269 s on 8 vCPUs (AMD EPYC 9755).", "r²SCAN single points at the full cutoff, on the fine mesh with a search for lower electronic states, and on the coarse mesh, in our DFT code, 5 runs (96 to 97 atoms): 20 to 89 s each on one H100.", "single points in PBEsol, RPBE, optB86b-vdW, in our DFT code, 2 runs (96 to 97 atoms): 23 to 30 s each on one H100.", "a search for forms and paths with the learned potential PET-OMat-S 1.0, which only proposes structures (97 atoms): 583 s on 8 vCPUs (Intel Xeon).", "a stretch of the search for the lowest path, which is many r²SCAN relaxations and elastic bands, in our DFT code, 2 runs (97 atoms): 255 to 1,032 s each on one H100.", "a search for forms and paths with the learned potential PET-MAD-S 1.6, which only proposes structures (97 atoms): 1,488 s on 8 vCPUs (Intel Xeon)."]}